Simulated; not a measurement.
{"formula": "Ac2Au4ZnSi3", "space_group": "P-4m2", "property": "electric field gradients and quadrupole couplings", "method": {"name": "r²SCAN", "program": "dft", "known_error": "These runs use's own PAW data, which differ from the ground state's."}, "notes": ["The gradients are for atoms at rest. Vzz is the tensor's principal value of largest size. A coupling is the size of eQVzz/h, for the isotope's tabulated quadrupole moment Q (Stone, IAEA, INDC(NDS)-0833, 2021). A site's number counts its element's sites in the structure's order.", "Spin–orbit coupling is left out, which can move the gradients at and beside Au. In our tests it moved some heavy elements' by next to nothing, and Bi's in Bi₂Se₃ by over half.", "We haven't compared a gradient at Ac with measurement, so the known error doesn't cover it."], "caution": "Some of these results are doubtful; see the notes after them.", "structure": {"cell": {"a": 4.466, "c": 10.424}, "sites": [["Ac", "2g", 0, 0.5, 0.2481], ["Au", "1a", 0, 0, 0], ["Au", "1b", 0.5, 0.5, 0], ["Au", "2g", 0, 0.5, 0.6274], ["Zn", "1c", 0.5, 0.5, 0.5], ["Si", "1d", 0, 0, 0.5], ["Si", "2g", 0, 0.5, 0.8694]], "relaxed_in": "r²SCAN", "starting_structure": "a calculated one from the Alexandria database"}, "values": {"sites": {"Ac": {"Vzz_1e21_V_per_m2": 10.4, "asymmetry": 0.82}, "Au1": {"Vzz_1e21_V_per_m2": -16.3, "asymmetry": 0.0, "Vzz_axis": "along c", "isotope": "197Au", "quadrupole_coupling_size_MHz": 215, "highest_NQR_line_MHz": 108}, "Au2": {"Vzz_1e21_V_per_m2": -12.6, "asymmetry": 0.0, "Vzz_axis": "along c", "isotope": "197Au", "quadrupole_coupling_size_MHz": 166, "highest_NQR_line_MHz": 83.1}, "Au3": {"Vzz_1e21_V_per_m2": 8.61, "asymmetry": 0.34, "Vzz_axis": "at right angles to c", "isotope": "197Au", "quadrupole_coupling_size_MHz": 114, "highest_NQR_line_MHz": 58.1}, "Zn": {"Vzz_1e21_V_per_m2": -2.4, "asymmetry": 0.0, "isotope": "67Zn", "quadrupole_coupling_size_MHz": 7.08, "highest_NQR_line_MHz": 2.13}, "Si1": {"Vzz_1e21_V_per_m2": -2.48, "asymmetry": 0.0}, "Si2": {"Vzz_1e21_V_per_m2": 0.93, "asymmetry": 0.68}}}, "ground_state": {"method": "r²SCAN", "program": "dft", "energy_above_hull_meV_per_atom": 0, "magnetic_order": "none"}, "notes_on_the_results": {"notes": ["By Löwdin's projections in the DFT code, Au1's d orbitals hold 9.55 electrons, and dxy + dx²−y² − (dxz + dyz)/2 − dz² is +0.04, with z along the axis of Vzz; Au2's d orbitals hold 9.55 electrons, and dxy + dx²−y² − (dxz + dyz)/2 − dz² is +0.03, with z along the axis of Vzz; Au3's d orbitals hold 9.53 electrons, and dxy + dx²−y² − (dxz + dyz)/2 − dz² is −0.04, with z along the axis of Vzz. These counts move charge from anions to cations, so they compare only between sites with like neighbours, and to about 0.03 electron. A positive imbalance makes Vzz more positive, but uneven p orbitals, which aren't counted, often outweigh it.", "The gradient at Au1, Au2 and Au3 is less sure than the known error says. Those of linear gold(I) were 11 to 38% too small, and those of square-planar gold(III) up to 1.9 mm/s off, most of all where the measured one is near zero.", "At Ac, Zn, Si1 and Si2, a coarser mesh of k-points may change the gradient by up to a quarter, or by 0.04 × 10²¹ V/m² where it is small.", "Where the asymmetry is near 1, Vzz's sign and axis say little."]}, "run_times": {"this_property": ["r²SCAN single point with electric field gradients (10 atoms, 1,960 k-points): 3.0 min on 4 vCPUs (Intel Xeon).", "r²SCAN single point with electric field gradients on a coarser k-mesh as a check (10 atoms, 864 k-points): 86 s on 4 vCPUs (Intel Xeon).", "r²SCAN single point (10 atoms, 432 k-points): 88 s on 4 vCPUs (Intel Xeon).", "Together these used 24 vCPU-minutes."]}}